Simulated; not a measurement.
{"formula": "VCu4Zn5", "space_group": "P4/mmm", "property": "plasma frequency and Fermi velocity", "method": {"name": "r²SCAN", "program": "The DFT code and BoltzTraP2 26.3.1", "known_error": "In our tests on 28 metals, its plasma frequencies missed the measured ones by 13% in the median and were mostly too high, most of all in the magnets Fe and FeSn, at 1.7 and 2.6 times the measured."}, "notes": ["BoltzTraP2 interpolated the bands from 1368 irreducible k-points. The sums over the Fermi surface are at 300 K, without spin–orbit coupling. The plasma frequency is Drude's, unscreened. All electrons are taken to have one mean free path λ, which isn't calculated. Correlations that make electrons heavier are left out.", "These are the figures of the magnetic order that is given, and can change much with that order."], "caution": "The crystal's structure or ground state is in some doubt; see the notes after the results.", "values": {"plasma_frequency_eV": 5.67, "rms_fermi_velocity_1e5_m_per_s": 7.67, "resistivity_times_mean_free_path_1e-16_ohm_m2": 12.7, "lowest_plasma_frequency_eV": 3.65, "highest_plasma_frequency_eV": 6.44, "resistivity_times_mean_free_path_along_best_axis_1e-16_ohm_m2": 10.4, "resistivity_times_mean_free_path_along_worst_axis_1e-16_ohm_m2": 23.1}, "structure": {"cell": {"a": 2.681, "c": 17.712}, "sites": [["V", "1a", 0, 0, 0], ["Cu", "2g", 0, 0, 0.2083], ["Cu", "2g", 0, 0, 0.4023], ["Zn", "1d", 0.5, 0.5, 0.5], ["Zn", "2h", 0.5, 0.5, 0.1106], ["Zn", "2h", 0.5, 0.5, 0.3051]], "relaxed_in": "r²SCAN", "starting_structure": "a calculated one from the Alexandria database"}, "ground_state": {"method": "r²SCAN", "program": "dft", "energy_above_hull_meV_per_atom": 5, "magnetic_order": "antiferromagnetic"}, "notes_on_the_results": {"notes": ["The plasma frequency is 6.44 eV in the ab plane and 3.65 along c, with a root mean square of 5.67. On their own k-mesh, these sums have 0.27 states per eV and atom at the Fermi level.", "The resistivity times λ is 10.4 × 10⁻¹⁶ Ω m² in the ab plane and 23.1 along c, with a harmonic mean of 12.7.", "The remaining notes are on the crystal's structure and ground state.", "Only some starts reach its moments, and DFT often gives such a metal moments that the real one lacks, so this one's may not be real."]}, "run_times": {"this_property": ["r²SCAN single point with band energies, 13 runs (20 atoms, 507 k-points, spin-polarised): from 27 s (bands at 44 k-points) to 1.8 min (bands at 320 k-points) on 16 vCPUs (AMD EPYC), summing to 15 min.", "BoltzTraP2, band interpolation and Boltzmann transport, 5 runs (20 atoms, 22 bands): from 10 s (44 irreducible k-points) to 25 s (1,368 irreducible k-points) on 4 vCPUs (AMD EPYC), summing to 80 s.", "Together these used 4.0 vCPU-hours."]}}